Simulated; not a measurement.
{"formula": "Hf2TiTaN", "space_group": "P4/mmm", "property": "plasma frequency and Fermi velocity", "method": {"name": "r²SCAN", "program": "The DFT code and BoltzTraP2 26.3.1", "known_error": "In our tests on 28 metals, its plasma frequencies missed the measured ones by 13% in the median and were mostly too high, most of all in the magnets Fe and FeSn, at 1.7 and 2.6 times the measured."}, "notes": ["BoltzTraP2 interpolated the bands from 231 irreducible k-points. The sums over the Fermi surface are at 300 K, without spin–orbit coupling. The plasma frequency is Drude's, unscreened. All electrons are taken to have one mean free path λ, which isn't calculated. Correlations that make electrons heavier are left out."], "structure": {"cell": {"a": 4.478, "c": 4.103}, "sites": [["Hf", "2e", 0, 0.5, 0.5], ["Ti", "1a", 0, 0, 0], ["Ta", "1c", 0.5, 0.5, 0], ["N", "1b", 0, 0, 0.5]], "relaxed_in": "r²SCAN", "starting_structure": "a calculated one from the Alexandria database"}, "values": {"plasma_frequency_eV": 4.36, "rms_fermi_velocity_1e5_m_per_s": 4.59, "resistivity_times_mean_free_path_1e-16_ohm_m2": 12.4, "lowest_plasma_frequency_eV": 4.32, "highest_plasma_frequency_eV": 4.38, "resistivity_times_mean_free_path_along_best_axis_1e-16_ohm_m2": 12.3, "resistivity_times_mean_free_path_along_worst_axis_1e-16_ohm_m2": 12.7}, "ground_state": {"method": "r²SCAN", "program": "dft", "energy_above_hull_meV_per_atom": 99, "magnetic_order": "none"}, "notes_on_the_results": {"notes": ["The plasma frequency is 4.38 eV in the ab plane and 4.32 along c, with a root mean square of 4.36. On their own k-mesh, these sums have 0.57 states per eV and atom at the Fermi level.", "The resistivity times λ is 12.3 × 10⁻¹⁶ Ω m² in the ab plane and 12.7 along c, with a harmonic mean of 12.4."]}, "run_times": {"this_property": ["r²SCAN single point with band energies, 3 runs (5 atoms, 588 k-points): from 11 s (bands at 100 k-points) to 16 s (bands at 320 k-points) on 4 vCPUs (Intel Xeon), summing to 40 s.", "BoltzTraP2, band interpolation and Boltzmann transport, 2 runs (5 atoms, 5 bands): 5 s (100 irreducible k-points) and 5 s (231 irreducible k-points) on 4 vCPUs (Intel Xeon).", "Together these used 3.3 vCPU-minutes."]}}